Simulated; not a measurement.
{"formula": "PdSe2Cl2", "space_group": "C2/m", "property": "spin–orbit splittings at the band edges", "method": {"name": "r²SCAN with spin–orbit coupling", "program": "dft", "known_error": "In our tests on 11 semiconductors with no atom heavier than tellurium, r²SCAN's split-off energies were typically 5% under the measured ones (in Carrier and Wei, arXiv:cond-mat/0403409), while its gaps are usually too narrow, and its spin splittings have had only one test against measurement (Sakano et al., arXiv:1205.3005)."}, "notes": ["The bands, and so the gap, were made self-consistent with spin–orbit coupling, with no atom moved.", "The crystal has an inversion, which with time reversal keeps every level twofold, so no band's spins are split.", "Coordinates of k are in the reciprocal axes of the conventional cell."], "caution": "The crystal's structure or ground state is in some doubt; see the notes after the results.", "structure": {"cell": {"a": 13.167, "b": 3.75, "c": 4.615, "beta": 98.31}, "sites": [["Pd", "2a", 0, 0, 0], ["Se", "4i", 0.436, 0, 0.2942], ["Cl", "4i", 0.1658, 0, 0.2512]], "relaxed_in": "r²SCAN+rVV10", "starting_structure": "a calculated one from the Alexandria database"}, "values": {"r²SCAN_gap_without_the_coupling_eV": 0.32, "r²SCAN_gap_with_the_coupling_eV": 0.28, "valence_top_at": "zone-boundary point k = (1, 0, −0.5)", "conduction_bottom_at": "near k = (0.22, 0.43, −0.01)", "valence_spin_splitting_meV": 0, "valence_spin_splitting_coefficient_α_eV_Å": 0, "conduction_spin_splitting_meV": 0, "conduction_spin_splitting_coefficient_α_eV_Å": 0}, "ground_state": {"method": "r²SCAN+rVV10", "program": "dft", "energy_above_hull_meV_per_atom": 0, "magnetic_order": "none"}, "notes_on_the_results": {"notes": ["Without the coupling, neither edge is a threefold level that lies clear of the other bands, so no split-off energy is given.", "The remaining notes are on the crystal's structure and ground state.", "In r²SCAN+rVV10, a gap as narrow as this crystal's is often half the real one, or less."]}, "run_times": {"this_property": ["r²SCAN single point, 2 runs (5 atoms): 5 s (100 k-points) and 8 s (360 k-points) on 4 vCPUs (AMD EPYC).", "r²SCAN single point with band energies, 3 runs (5 atoms, 216 k-points): from 6 s (bands at 20 k-points) to 13 s (bands at 326 k-points) on 4 vCPUs (AMD EPYC), summing to 26 s.", "r²SCAN+SOC single point with band energies (5 atoms, 144 k-points, with a search for the band edges over many further k-points): 5 s on 16 vCPUs (AMD EPYC).", "Together these used 3.9 vCPU-minutes."]}}